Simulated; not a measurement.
{"formula": "C30H36Cl4Mn2N6", "space_group": "P-1", "property": "refractive index and optical absorption", "method": {"name": "r²SCAN+rVV10 by independent particles, moved to HSE06's gap, without excitons, local fields, phonons or spin–orbit coupling", "program": "dft", "known_error": "We have no test on magnets, and in our tests on 54 other crystals with direct gaps over 1.2 eV, it missed the refractive index measured below the gap by 3% on average."}, "notes": ["In a magnet one shift for all transitions is crude, and those within an ion's own shell, which colour many such crystals, are missing.", "The onsets share the error of HSE06's gap. We have no test on such magnets, and in our tests on 44 magnetic insulators of 3d metals HSE06 missed the measured gap by 0.7 eV on average.", "Coordinates of k are in the reciprocal axes of the conventional cell.", "The remaining notes are on the crystal's structure and ground state.", "Without a U, the gap in r²SCAN+rVV10 of a compound with moments on an open d shell can be several times too narrow.", "r²SCAN+rVV10 can choose the wrong magnetic order, or give one to a crystal that really has none."], "caution": "Some of these results are doubtful; see the notes after them.", "values": {"refractive_index_at_long_wavelengths": 1.69, "electronic_permittivity": 2.87, "refractive_index_at_589_nm": 1.72, "refractive_index_at_589_nm_by_polarisation": {"at 47° from c": 1.58, "at 20° from a": 1.78, "at 43° from c": 1.79}, "birefringence_at_long_wavelengths": 0.191, "birefringence_at_589_nm": 0.208, "abbe_number": 35, "onset_of_direct_absorption_at_1_per_μm_eV": 3.79, "onset_above_band_gap_eV": 0.2, "onset_of_direct_absorption_at_10_per_μm_eV": 5.69, "direct_absorption_at_589_nm_per_μm": 0, "efficiency_of_an_ideal_solar_cell_0.5_μm_thick_by_direct_absorption_percent": 0.3}, "structure": {"cell": {"a": 7.7, "b": 8.351, "c": 13.665, "alpha": 82.21, "beta": 84.59, "gamma": 64.6}, "sites": [["N", "2i", 0.0271, 0.0663, 0.174], ["N", "2i", 0.0624, 0.4836, 0.2945], ["N", "2i", 0.2838, 0.1933, 0.1983], ["H", "2i", 0.035, 0.2245, 0.5389], ["H", "2i", 0.1544, 0.2228, 0.8593], ["H", "2i", 0.1709, 0.4075, 0.6098], ["H", "2i", 0.2083, 0.9667, 0.7629], ["H", "2i", 0.1349, 0.6726, 0.0251], ["H", "2i", 0.2225, 0.1518, 0.4051], ["H", "2i", 0.2539, 0.2189, 0.0455], ["H", "2i", 0.2826, 0.7579, 0.3981], ["H", "2i", 0.2992, 0.412, 0.1106], ["H", "2i", 0.3442, 0.0704, 0.5807], ["H", "2i", 0.3493, 0.9448, 0.2776], ["H", "2i", 0.3626, 0.8137, 0.0165], ["H", "2i", 0.4044, 0.2278, 0.3748], ["H", "2i", 0.4592, 0.5596, 0.2644], ["H", "2i", 0.4557, 0.025, 0.089], ["H", "2i", 0.452, 1.0028, 0.749], ["H", "2i", 0.4946, 0.2994, 0.1886], ["H", "2i", 0.4808, 0.8479, 0.4587], ["Mn", "2i", 0.0487, 0.6858, 0.7606], ["C", "2i", 0.0571, 0.1584, 0.8683], ["C", "2i", 0.033, 0.4079, 0.6357], ["C", "2i", 0.0416, 0.6929, 0.4029], ["C", "2i", 0.0888, 0.0173, 0.816], ["C", "2i", 0.1055, 0.7814, 0.0687], ["C", "2i", 0.1853, 0.0072, 0.1146], ["C", "2i", 0.2203, 0.6831, 0.3667], ["C", "2i", 0.2354, 0.4731, 0.2602], ["C", "2i", 0.2309, 0.8623, 0.0619], ["C", "2i", 0.3045, 0.1123, 0.1066], ["C", "2i", 0.3182, 0.5735, 0.2936], ["C", "2i", 0.3387, 0.3434, 0.1848], ["C", "2i", 0.3721, 0.112, 0.3776], ["C", "2i", 0.3951, 0.0524, 0.2753], ["C", "2i", 0.4916, 0.0324, 0.5504], ["Cl", "2i", 0.2183, 0.7522, 0.6215], ["Cl", "2i", 0.2534, 0.4769, 0.8828]], "relaxed_in": "r²SCAN+rVV10", "starting_structure": "a measured one from the Crystallography Open Database"}, "ground_state": {"method": "r²SCAN+rVV10", "program": "dft", "energy_above_hull_meV_per_atom": 160, "magnetic_order": "ferromagnetic", "kind_of_order_is_decided_in_this_method": false}, "notes_on_the_results": {"notes": ["Every transition is moved up by 1.50 eV, which makes the least direct gap 3.68 eV, as in HSE06. The band gap in HSE06 is 3.59 eV, and without a phonon or the flip of a spin nothing is absorbed between the two.", "The transition across r²SCAN+rVV10's least direct gap, at a point near k = (0.2, 0.2, 0), is weak: its Kane energy 2|p|²/m is 0.02 eV, as a mean over polarisations. That is summed over the 2 transitions within about 0.03 eV of the lowest. The first transition at that point whose mean Kane energy is 1 eV or more lies 2.10 eV higher.", "Some polarisation reaches 1 per μm at 3.68 eV, but from 3.98 to 4.48 eV none does, and only at 4.72 eV do they all. The first polarisation lies at 32° from b and the last at 28° from c, 61° apart. In between, the strongest absorption falls back to 0.00 per μm, at 4.22 eV.", "Up to 11 eV, the mean ε₂, smoothed by 0.1 eV, has peaks of 2.1 at 6.0 eV, 3.1 at 6.6 eV and 3.2 at 7.2 eV.", "A weaker band lies below the main absorption, and the onset at 1 per μm may be either's.", "The remaining notes are on the crystal's structure and ground state.", "Its volume ends 7% smaller than in the measured structure from which it began. The calculation leaves out thermal and zero-point expansion.", "The magnetic order is undecided, since the lowest states are too close to rank with confidence."]}, "run_times": {"this_property": ["HSE06 single point with band energies (78 atoms, 12 k-points, bands at 7 k-points, spin-polarised): 2.0 min on 32 vCPUs (Intel Xeon).", "r²SCAN+rVV10 single point with independent-particle optics (78 atoms, 60 k-points, 326 bands, k·p interpolation between the k-points, spin-polarised): 5.6 min on 16 vCPUs (Intel Xeon).", "r²SCAN+rVV10 single point with independent-particle optics (78 atoms, 60 k-points, 1 k-point for the optics, 111 empty bands, spin-polarised): 5.3 min on 16 vCPUs (Intel Xeon).", "Together these used 4.0 vCPU-hours."]}}